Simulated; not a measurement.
{"formula": "MgMn5FeO12", "space_group": "P1", "property": "refractive index and optical absorption", "method": {"name": "r²SCAN+U+rVV10 by independent particles, moved to HSE06's gap, without excitons, local fields, phonons or spin–orbit coupling", "program": "dft", "known_error": "We have no test on magnets, and in our tests on 54 other crystals with direct gaps over 1.2 eV, it missed the refractive index measured below the gap by 3% on average."}, "notes": ["The onsets share the error of HSE06's gap. In our tests on 44 magnetic insulators of 3d metals, HSE06 missed the measured gap, mostly an edge of absorption, by 0.7 eV on average, and was usually too wide.", "Coordinates of k are in the reciprocal axes of the conventional cell.", "The remaining notes are on the crystal's structure and ground state.", "In our tests on oxides, the gap in r²SCAN with a U missed measured ones by 0.5 eV on average, and was about as often too wide as too narrow.", "r²SCAN+U+rVV10 can choose the wrong magnetic order, or give one to a crystal that really has none."], "caution": "Some of these results are doubtful; see the notes after them.", "values": {"refractive_index_at_long_wavelengths": 2.31, "electronic_permittivity": 5.35, "refractive_index_at_589_nm": 2.45, "refractive_index_at_589_nm_by_polarisation": {"nearly perpendicular to the ab plane": 2.13, "at 42° from b": 2.59, "at 13° from a": 2.6}, "birefringence_at_long_wavelengths": 0.397, "birefringence_at_589_nm": 0.464, "abbe_number": null, "onset_of_direct_absorption_at_1_per_μm_eV": 2.61, "onset_above_band_gap_eV": 0.22, "onset_of_direct_absorption_at_10_per_μm_eV": 3.78, "direct_absorption_at_589_nm_per_μm": 0, "efficiency_of_an_ideal_solar_cell_0.5_μm_thick_by_direct_absorption_percent": 10.7}, "structure": {"cell": {"a": 4.99, "b": 4.988, "c": 9.454, "alpha": 84.33, "beta": 80.45, "gamma": 61.06}, "sites": [["Mg", "1a", -0.0117, -0.0001, 0.0056], ["Mn", "1a", 0.0915, 0.6535, 0.7458], ["Mn", "1a", 0.422, 0.9842, 0.7458], ["Mn", "1a", 0.5783, 0.6551, 0.2669], ["Mn", "1a", 0.7592, 0.3207, 0.7333], ["Mn", "1a", 0.906, -0.0128, 0.2875], ["Fe", "1a", 0.2446, 0.321, 0.2707], ["O", "1a", 0.057, 0.3028, 0.8514], ["O", "1a", 0.1641, 0.9481, 0.6379], ["O", "1a", 0.2226, 0.6575, 0.3738], ["O", "1a", 0.2608, 0.9796, 0.1618], ["O", "1a", 0.3451, 0.69, 0.8645], ["O", "1a", 0.438, 0.3277, 0.6466], ["O", "1a", 0.5531, 0.9668, 0.3741], ["O", "1a", 0.6423, 0.3074, 0.1612], ["O", "1a", 0.7369, 0.9837, 0.8513], ["O", "1a", 0.7815, 0.6709, 0.6467], ["O", "1a", 0.8611, 0.3294, 0.3753], ["O", "1a", 0.9282, 0.6897, 0.1618]], "relaxed_in": "r²SCAN+U+rVV10 (U = 1.7 eV on Mn and 2.5 eV on Fe)", "starting_structure": "a calculated one from the Materials Project"}, "ground_state": {"method": "r²SCAN+U+rVV10", "program": "dft", "energy_above_hull_meV_per_atom": 103, "magnetic_order": "ferrimagnetic", "kind_of_order_is_decided_in_this_method": false}, "notes_on_the_results": {"notes": ["Every transition is moved up by 1.31 eV, which makes the least direct gap 2.42 eV, as in HSE06. The band gap in HSE06 is 2.39 eV, and without phonons nothing is absorbed between the two. The calculated cell is nearly 3 copies of a smaller one, whose bands it folds together, so the least direct gap here may be an indirect gap of that smaller cell.", "The transition across r²SCAN+U+rVV10's least direct gap, at a point near k = (0.31, 0.61, 0.16) in this cell's folded zone, is weak: its Kane energy 2|p|²/m is 0.02 eV, as a mean over polarisations. The first transition at that point whose mean Kane energy is 1 eV or more lies 2.66 eV higher.", "Some polarisation reaches 1 per μm at 2.46 eV, and at 2.73 eV all of them do, a spread of 0.26 eV. The first polarisation lies at 48° from b and the last nearly perpendicular to the ab plane, 59° apart. In between, the strongest absorption falls back to 1.5 per μm, at 2.58 eV.", "Up to 9 eV, the mean ε₂, smoothed by 0.1 eV, has peaks of 7.0 at 4.7 eV and 7.2 at 6.1 eV.", "The mean index rises by 0.1462 from 656 to 486 nm, for an Abbe number of 9.9, which doesn't count, since the crystal absorbs at or near those wavelengths.", "Sunlight (AM1.5G) offers 7.7 mA/cm² above the band gap of 2.39 eV, of which a film 500 nm thick on a mirror, with no reflection at its front, absorbs 5.6. With only the radiative loss of a perfect absorber with that gap, a film's efficiency would be 10.7%. That is as uncertain as the absorption near the edge.", "The shift exceeds the gap that it corrects, so the strength of the absorption near the edge is uncertain. Where that absorption is strong, the index is uncertain too, even at long wavelengths. In a magnet one shift for all transitions is crude, and those within an ion's own shell, which colour many such crystals, are missing. Local fields would lower the index and the absorption most for light polarised perpendicular to its layers. In our tests on four layered semiconductors, that index less the one within the layers was 0.2 to 0.6 too high, so a large birefringence may be half the real one, and a small one many times too small or of the wrong sign.", "The remaining notes are on the crystal's structure and ground state.", "Another structure of this formula, one from the Materials Project in space group P1 too but with its atoms arranged differently, lies 11 meV per atom below the crystal.", "The magnetic order is undecided, since the lowest states are too close to rank with confidence.", "The gap depends on the order: in r²SCAN+U+rVV10 and on the same k-points, another state, with opposed spins and no net moment, has a gap that is 0.07 eV wider."]}, "run_times": {"this_property": ["HSE06 single point with band energies (19 atoms, 40 k-points, bands at 7 k-points, spin-polarised): 68 s on 16 vCPUs (AMD EPYC).", "r²SCAN+U+rVV10 single point with independent-particle optics (19 atoms, 224 k-points, 171 bands, k·p interpolation between the k-points, spin-polarised): 3.8 min on 16 vCPUs (AMD EPYC).", "r²SCAN+U+rVV10 single point with independent-particle optics (19 atoms, 224 k-points, 1 k-point for the optics, 54 empty bands, spin-polarised): 2.8 min on 16 vCPUs (AMD EPYC).", "Together these used 2.0 vCPU-hours."]}}